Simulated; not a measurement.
{"formula": "Rb2AgCaI5", "space_group": "Cmc2_1", "property": "electric field gradients and quadrupole couplings", "method": {"name": "r²SCAN+rVV10", "program": "dft", "known_error": "In our tests on 74 crystals, 83 quadrupole couplings of various elements lay typically 10% from the measured ones, and within 25% four times in five, though small ones can be far off."}, "notes": ["The gradients are for atoms at rest. Vzz is the tensor's principal value of largest size. A coupling is the size of eQVzz/h, for the isotope's tabulated quadrupole moment Q (Stone, IAEA, INDC(NDS)-0833, 2021). A site's number counts its element's sites in the structure's order.", "Spin–orbit coupling is left out, which can move the gradients at and beside I. In our tests it moved some heavy elements' by next to nothing, and Bi's in Bi₂Se₃ by over half.", "The remaining notes are on the crystal's structure and ground state.", "r²SCAN+rVV10 puts Cu's and Ag's filled d levels too high, so such a compound's gap is typically 1 to 2 eV too narrow, and can close.", "With spin–orbit coupling a gap in r²SCAN+rVV10 is usually too narrow, so it needn't be nearer the real one than the gap without."], "caution": "Some of these results are doubtful; see the notes after them.", "structure": {"cell": {"a": 4.697, "b": 20.585, "c": 14.81}, "sites": [["Rb", "4a", 0, 0.1176, 0], ["Rb", "4a", 0, 0.1238, 0.3655], ["Ag", "4a", 0, 0.4468, 0.2611], ["Ca", "4a", 0, 0.1994, 0.6729], ["I", "4a", 0, 0.0473, 0.6569], ["I", "4a", 0, 0.2964, 0.0305], ["I", "4a", 0, 0.3046, 0.3198], ["I", "4a", 0, 0.3493, 0.6821], ["I", "4a", 0, 0.5029, 0.4301]], "relaxed_in": "r²SCAN+rVV10", "starting_structure": "a calculated one from the Alexandria database"}, "values": {"sites": {"Rb1": {"Vzz_1e21_V_per_m2": -2.2, "asymmetry": 0.98, "isotope": "87Rb", "quadrupole_coupling_size_MHz": 7.11, "highest_NQR_line_MHz": 4.08}, "Rb2": {"Vzz_1e21_V_per_m2": 1.99, "asymmetry": 0.29, "isotope": "87Rb", "quadrupole_coupling_size_MHz": 6.43, "highest_NQR_line_MHz": 3.26}, "Ag": {"Vzz_1e21_V_per_m2": 7.71, "asymmetry": 0.41}, "Ca": {"Vzz_1e21_V_per_m2": -1.18, "asymmetry": 0.69, "isotope": "43Ca", "quadrupole_coupling_size_MHz": 1.16, "highest_NQR_line_MHz": 0.236}, "I1": {"Vzz_1e21_V_per_m2": 15.3, "asymmetry": 0.4, "Vzz_axis": "along a", "isotope": "127I", "quadrupole_coupling_size_MHz": 255, "highest_NQR_line_MHz": 74.1}, "I2": {"Vzz_1e21_V_per_m2": -12.8, "asymmetry": 0.52, "Vzz_axis": "along b", "isotope": "127I", "quadrupole_coupling_size_MHz": 214, "highest_NQR_line_MHz": 61.2}, "I3": {"Vzz_1e21_V_per_m2": -5.69, "asymmetry": 0.12, "Vzz_axis": "at 65° to its shortest bond (to Ag)", "isotope": "127I", "quadrupole_coupling_size_MHz": 94.7, "highest_NQR_line_MHz": 28.3}, "I4": {"Vzz_1e21_V_per_m2": 6.84, "asymmetry": 0.93, "Vzz_axis": "along b (towards a neighbouring Ca)", "isotope": "127I", "quadrupole_coupling_size_MHz": 114, "highest_NQR_line_MHz": 30.4}, "I5": {"Vzz_1e21_V_per_m2": 21.3, "asymmetry": 0.23, "Vzz_axis": "towards a neighbouring Ag", "isotope": "127I", "quadrupole_coupling_size_MHz": 355, "highest_NQR_line_MHz": 105}}}, "ground_state": {"method": "r²SCAN+rVV10", "program": "dft", "energy_above_hull_meV_per_atom": 2, "magnetic_order": "none"}, "notes_on_the_results": {"notes": ["By Löwdin's projections, I1's p orbital along the axis of Vzz holds 1.77 electrons, and the two across it 1.85 each on average; I2's p orbital along the axis of Vzz holds 1.90 electrons, and the two across it 1.83 each on average; I5's p orbital along the axis of Vzz holds 1.80 electrons, and the two across it 1.92 each on average. These counts move charge from anions to cations, so they compare only between sites with like neighbours, and to about 0.03 electron. In our tests an imbalance of under 0.2 electron followed the gradient poorly.", "Where the asymmetry is near 1, Vzz's sign and axis say little.", "The remaining notes are on the crystal's structure and ground state.", "The ground state's band edges weren't searched for again with spin–orbit coupling, so its gap with that may be too wide."]}, "run_times": {"this_property": ["r²SCAN+rVV10 single point with electric field gradients (18 atoms, 81 k-points): 42 s on 16 vCPUs (Intel Xeon).", "r²SCAN+rVV10 single point (18 atoms, 81 k-points): 50 s on 16 vCPUs (Intel Xeon).", "Together these used 25 vCPU-minutes."]}}